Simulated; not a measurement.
{"formula": "Ca2CoNb2O8", "space_group": "C2/c", "property": "effective masses", "method": {"name": "r²SCAN+U without spin–orbit coupling or phonons, as the bare bands' conductivity masses, averaged over each edge's carriers at 300 K", "program": "The DFT code and BoltzTraP2 26.3.1"}, "notes": ["A carrier's mass is the harmonic mean over directions.", "The distance to the next band is the least at one k-point, among the states within 0.1 eV of the edge.", "A density-of-states mass is that of one band with both spins which would hold as many carriers.", "The moments are held in their order, which a real crystal may have lost at 300 K. Another order, even of nearly the same energy, can halve or double a heavy mass.", "Values are capped at 50 mₑ. A heavier mass is only rough, and the interpolation's noise can make it far too light.", "These masses can depend strongly on the U, and with the same U two codes differed by a quarter in one of our tests. Real carriers in such a crystal may hop as small polarons, which are left out.", "Coordinates of k are in the reciprocal axes of the conventional cell.", "The remaining notes are on the crystal's structure and ground state.", "In our tests on oxides, the gap in r²SCAN with a U missed measured ones by 0.5 eV on average, and was about as often too wide as too narrow.", "r²SCAN+U can choose the wrong magnetic order, or give one to a crystal that really has none."], "caution": "Some of these results are doubtful; see the notes after them.", "values": {"electron_mass_mₑ": 7.4, "electron_masses_by_direction_mₑ": {"at 28° from c": 4.2, "at 13° from [101]": 8.8, "along b": 20}, "electron_density_of_states_mass_mₑ": 6.2, "effective_density_of_conduction_states_at_300_K_per_cm3": 3.9e+20, "conduction_bottom_at": "near k = (0.31, 0, −0.28)", "distance_to_the_next_conduction_band_of_its_spin_eV": 0.0, "distance_to_the_conduction_bottom_of_the_other_spin_eV": 0.24, "hole_mass_mₑ": 6.5, "hole_masses_by_direction_mₑ": {"along c": 3.7, "along b": 5.4, "along a": "over 50"}, "hole_density_of_states_mass_mₑ": 4.3, "effective_density_of_valence_states_at_300_K_per_cm3": 2.2e+20, "valence_top_at": "Γ", "distance_to_the_next_valence_band_of_its_spin_eV": 0.13, "distance_to_the_valence_top_of_the_other_spin_eV": 0.2}, "structure": {"cell": {"a": 18.774, "b": 6.208, "c": 5.448, "beta": 91.2}, "sites": [["Ca", "8f", 0.2082, 0.1914, 0.244], ["Co", "4e", 0, 0.1366, 0.25], ["Nb", "8f", 0.1101, 0.3436, 0.7612], ["O", "8f", 0.0557, 0.1449, 0.5868], ["O", "8f", 0.0694, 0.372, 0.0966], ["O", "8f", 0.1826, 0.4437, 0.518], ["O", "8f", 0.1827, 0.1442, 0.8466]], "relaxed_in": "r²SCAN+U (U = 2.3 eV on Co)", "starting_structure": "a calculated one from the Materials Project"}, "ground_state": {"method": "r²SCAN+U", "program": "dft", "energy_above_hull_meV_per_atom": 99, "magnetic_order": "ferromagnetic", "kind_of_order_is_decided_in_this_method": false}, "notes_on_the_results": {"notes": ["Holes, whose edge lies at Γ: 3.67 mₑ along c, 5.37 along b and 1300 along a, with a harmonic mean of 6.52. Their density-of-states mass, that of one band with both spins which would hold as many carriers as all their valleys do, is 4.26 mₑ. At the edge's own wavevector, the next band of its spin lies 0.27 eV lower. Among the states within 0.1 eV of the edge, that vertical distance falls to about 0.13 eV. The other spin's edge lies about 0.20 eV lower.", "The remaining notes are on the crystal's structure and ground state.", "The magnetic order is undecided, since the lowest states are too close to rank with confidence."], "on_the_method": {"known_error": "We have no test on magnets or on bands as narrow as its electrons' and holes', whose masses depend strongly on the functional and the U, and whose real carriers often hop as small polarons."}}, "run_times": {"this_property": ["r²SCAN+U single point with band energies, 6 runs (26 atoms, 120 k-points, spin-polarised): from 23 s (bands at 1 k-point) to 1.7 min (bands at 320 k-points) on 16 vCPUs, summing to 5.4 min.", "BoltzTraP2, band interpolation and Boltzmann transport (26 atoms, 18 bands, 568 irreducible k-points): 9 s on 4 vCPUs (Intel Xeon).", "Together these used 86 vCPU-minutes."]}}